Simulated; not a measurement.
{"formula": "BaAlSn", "space_group": "Pnma", "property": "plasma frequency and Fermi velocity", "method": {"name": "r²SCAN", "program": "The DFT code and BoltzTraP2 26.3.1", "known_error": "In our tests on 28 metals, its plasma frequencies missed the measured ones by 13% in the median and were mostly too high, most of all in the magnets Fe and FeSn, at 1.7 and 2.6 times the measured."}, "notes": ["BoltzTraP2 interpolated the bands from 256 irreducible k-points. The sums over the Fermi surface are at 300 K, without spin–orbit coupling. The plasma frequency is Drude's, unscreened. All electrons are taken to have one mean free path λ, which isn't calculated. Correlations that make electrons heavier are left out."], "structure": {"cell": {"a": 8.094, "b": 4.558, "c": 10.423}, "sites": [["Ba", "4c", 0.0132, 0.25, 0.1964], ["Al", "4c", 0.1316, 0.25, 0.561], ["Sn", "4c", 0.2836, 0.25, 0.9259]], "relaxed_in": "r²SCAN", "starting_structure": "a calculated one from the Alexandria database"}, "values": {"plasma_frequency_eV": 2.54, "rms_fermi_velocity_1e5_m_per_s": 5.54, "resistivity_times_mean_free_path_1e-16_ohm_m2": 44.7, "lowest_plasma_frequency_eV": 1.86, "highest_plasma_frequency_eV": 2.82, "resistivity_times_mean_free_path_along_best_axis_1e-16_ohm_m2": 36.5, "resistivity_times_mean_free_path_along_worst_axis_1e-16_ohm_m2": 78.3}, "ground_state": {"method": "r²SCAN", "program": "dft", "energy_above_hull_meV_per_atom": 64, "magnetic_order": "none"}, "notes_on_the_results": {"notes": ["The plasma frequency is 2.82 eV along b, 2.81 along c and 1.86 along a, with a root mean square of 2.54. On their own k-mesh, these sums have 0.26 states per eV and atom at the Fermi level.", "The resistivity times λ is 36.5 × 10⁻¹⁶ Ω m² along b, 37.1 along c and 78.3 along a, with a harmonic mean of 44.7.", "The remaining notes are on the crystal's structure and ground state.", "Another structure of this formula, one from Alexandria in space group P6_3/mmc, lies 55 meV per atom below the crystal."]}, "run_times": {"this_property": ["r²SCAN single point with band energies, 5 runs (12 atoms, 120 k-points): from 12 s (bands at 108 k-points) to 46 s (bands at 320 k-points) on 16 vCPUs (Intel Xeon), summing to 2.2 min.", "BoltzTraP2, band interpolation and Boltzmann transport, 3 runs (12 atoms, 5 bands): from 4 s (45 irreducible k-points) to 5 s (256 irreducible k-points) on 4 vCPUs (AMD EPYC), summing to 13 s.", "Together these used 36 vCPU-minutes."]}}